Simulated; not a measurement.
{"formula": "TiTa3Mn4", "space_group": "P4/mmm", "property": "optical response and colour of a metal", "method": {"name": "r²SCAN", "program": "dft", "known_error": "In our tests on 21 metals, its reflectance near 633 nm missed the measured one by 4 percentage points in the median, but by 19 to 28 in copper, TiN and AuAl₂, and in an earlier test by 38 in VN."}, "notes": ["The spectrum is that of independent particles, without local fields or spin–orbit coupling. The free electrons' damping isn't calculated, but taken as 0.1 eV. The transitions between bands are smeared by 0.1 eV, and their lifetimes, which would smooth peaks and dips, are left out.", "A reflectance is a flat surface's at normal incidence, and the colour is that of its mirror reflection in daylight. They and ε are means over polarisations. The film is free-standing and has that mean ε, and the sunlight is AM1.5G. The sphere is far smaller than the wavelength, and a value for a range is a mean over photon energy.", "These are the figures of the magnetic order that is given, and can change much with that order. The plasma energy and colour can be far off if the moments are false.", "The lowest plasmon is taken as the first energy at which ε₁ rises through zero with an ε₂ under 2, or under 5 if that zero is sharp. The strongest peak of energy loss can lie far higher. Over 8 eV ε₁ often grazes zero, so the plasmon can be many eV wide, and another zero could have counted. Its energy hasn't been tested against measurement."], "caution": "The crystal's structure or ground state is in some doubt; see the notes after the results.", "structure": {"cell": {"a": 3.03, "c": 12.092}, "sites": [["Ti", "1a", 0, 0, 0], ["Ta", "1b", 0, 0, 0.5], ["Ta", "2g", 0, 0, 0.2464], ["Mn", "2h", 0.5, 0.5, 0.1241], ["Mn", "2h", 0.5, 0.5, 0.3747]], "relaxed_in": "r²SCAN", "starting_structure": "a calculated one from the Alexandria database"}, "values": {"unscreened_plasma_energy_of_free_electrons_eV": 4.75, "least_unscreened_plasma_energy_over_polarisations_eV": 4.62, "polarisation_of_plasmon_and_onset": "none, as they are those of the mean ε", "lowest_plasmon_eV": 21.93, "interband_onset_eV": null, "reflectance_percent": {"450 nm": 60, "550 nm": 58, "633 nm": 57, "650 nm": 56}, "permittivity_at_633_nm": {"ε1": 20, "ε2": 32}, "interband_ε2": {"0.5 eV": 20, "0.75 eV": 12, "1 eV": 13, "1.25 eV": 14, "1.5 eV": 22, "2 eV": 32, "3 eV": 30, "5 eV": 17}, "colour_CIELAB": {"L*": 81, "a*": 0, "b*": -2, "C*": 2}, "sunlight_absorbed_by_an_opaque_piece_percent": 44, "daylight_through_a_10_nm_film_percent": 11, "width_of_hyperbolic_range_eV": 0.0, "absorption_of_a_small_sphere_in_water_um2_per_um3": {"400 to 700 nm": 6.8, "700 to 1350 nm": 3.3}, "mean_interband_ε2_from_800_to_2500_nm": 15}, "ground_state": {"method": "r²SCAN", "program": "dft", "energy_above_hull_meV_per_atom": 13, "magnetic_order": "ferrimagnetic", "kind_of_order_is_decided_in_this_method": false}, "notes_on_the_results": {"notes": ["The free electrons' plasma energy is 4.75 eV (4.8 across c and 4.6 along c). The mean ε₁ first rises through zero at 0.88 eV, but with an ε₂ of 15 that is too damped to count as a plasmon. The lowest zero that is sharp, or has little loss, is the plasmon at 21.93 eV.", "Up to 8 eV, the mean ε₂ of the transitions between bands has local peaks of 36 at 2.5 eV and 19 at 4.8 eV. It is already over 1 at 0.3 eV, the lowest energy that is looked at, so no onset is given. A clear window, in which it stays under 1 just above the plasmon, is looked for only where the plasmon lies under 5 eV.", "Between 0.5 and 5 eV, a small sphere of it in water absorbs with its most prominent peak at 4.32 eV, where its cross-section for each volume is 34 μm² per μm³ and ε is −2.8 + 14i for the polarisation that absorbs most. The sphere's plasmon needs ε₁ near −3.5 and a small ε₂.", "From 4.41 eV to 4.59 eV, ε₁ is negative for one polarisation and positive for another. But to count as hyperbolic it has to be larger in size than ε₂ in both, and no such range is 0.05 eV wide. Within that stretch it comes nearest at 4.46 eV, where ε is −0.66 + 14i across c and 0.62 + 15i along c.", "The remaining notes are on the crystal's structure and ground state.", "The magnetic order is undecided, since the lowest states are too close to rank with confidence. DFT often gives a metal weak moments that the real one lacks, so this one's may not be real."]}, "run_times": {"this_property": ["r²SCAN single point with independent-particle optics (8 atoms, 784 k-points, 132 bands, k·p interpolation between the k-points, spin-polarised): 3.9 min on 4 vCPUs (AMD EPYC)."]}}